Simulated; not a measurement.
{"material": "amorphous Zn₅₈Ga₃₃In₉ oxide", "family": "amorphous oxide semiconductors", "design": {"base": "Zn", "second": "In", "second_percent": 9, "third": "Ga", "third_percent": 33, "fourth": null, "fourth_percent": 0}, "nominal_atomic_percent": {"Ga": 14.93, "In": 4.07, "O": 54.75, "Zn": 26.24}, "method": "One cell of this glass, which learned potentials quenched from the melt and DFT then relaxed. One cell's values scatter about the glass's. Springs kept the hot anions from pairing. So fast a quench leaves more disorder than a real glass has, and the composition may really crystallise or unmix. VASP then calculated the cells in r²SCAN+rVV10 at one k-point, without spin. A cell counts as relaxed if no force is over 0.15 eV/Å. A learned potential proposes how the ions follow a strain or a field, and directions in which it slides are pinned. That can leave one cell's modulus a fifth too high. The moduli are Voigt's averages, an upper bound. Neighbours are counted within 1.32 times the cation's usual distance to its three nearest anions, and their means are over the cations. The mean bond length averages each kind of bond's median. The formation energy is from the elements' crystals and molecules, whose runs had their own cutoff and k-meshes, with no correction. The electrons' responses are plain r²SCAN's. ε∞ is from our DFT code, by perturbation theory on a 3×3×3 mesh, with the cells as VASP had relaxed them. The ions' part of κ is VASP's, with Born charges from a finite field at one k-point. The spectrum is VASP's, of independent electrons on a 3×3×3 mesh, with the empty bands raised by HSE06's shift. Tauc's line is fitted where α is 30,000 to 200,000 per cm, and no gap is given where it ends well below the cells' lowest transitions. The index is at 633 nm, from our DFT code's ε∞, with that spectrum's dispersion.", "check_against_measurements": {"summary": "Against measurements on dense films and bulk glasses of oxides and oxynitrides, this method's mean error, and its root-mean-square error in a change, were: density 1% low and 5% (45 cases); Young's modulus 18% low and 21% (29 cases); index 1% high and 3% (34 cases); dielectric constant κ 3% low and 37% (76 cases); Tauc gap 13% low and 23% (31 cases, and 1 with no value). Over amorphous materials of all sorts, they were 1% high and 2% for 50 bond lengths, and 1% high and 13% for 53 coordination numbers. No formation energy or thermal conductivity was compared. Those cases had ε∞ from VASP's finite field at one k-point, so the index and κ with our DFT code's ε∞ haven't been compared with measurements.", "properties": {"density": {"bar": "met", "least_change_taken_as_resolved": "12%"}, "Young's modulus": {"bar": "missed, with an error in a change of 21% (23% among films), against a bar of 11% and 64% for predicting no change", "least_change_taken_as_resolved": "26%"}, "refractive index": {"bar": "missed, with an error in a change of 4.1% among films, against a bar of 3.5% and 19% for predicting no change", "least_change_taken_as_resolved": "7%"}, "dielectric constant κ": {"bar": "missed, with an error in a change of 37% (45% among films), against a bar of 15% and 90% for predicting no change", "least_change_taken_as_resolved": "57%"}, "mean bond length": {"bar": "missed, with an error in a change of 2.7% among films, against a bar of 2% and 22% for predicting no change", "least_change_taken_as_resolved": "4%"}, "mean coordination number": {"bar": "missed, with an error in a change of 13% (15% among films), against a bar of 10% and 69% for predicting no change", "least_change_taken_as_resolved": "17%"}}}, "atoms_in_the_cell": {"Ga": 14, "In": 4, "O": 52, "Zn": 25}, "density_g_per_cm3": 5.546, "mean_coordination": 4.442, "mean_bond_length_angstrom": 1.976, "formation_energy_ev_per_atom": -1.74, "static_dielectric_constant": 15.1, "refractive_index": 2.029, "electronic_dielectric_constant": 3.935, "hse06_gap_between_levels_at_gamma_ev": 2.466, "failures": ["It gave no elastic constants. They came out unstable, which this method's noise can cause."], "structure_from_the_learned_potential": {"cubic_cell_side_angstrom": 10.579, "positions_angstrom": {"Ga": [[1.149, 9.225, 10.499], [4.269, 7.43, 3.814], [7.671, 3.981, 6.072], [8.086, 1.594, 7.807], [0.138, 3.393, 6.969], [6.54, 9.589, 9.234], [3.461, 10.171, 8.616], [9.118, 4.532, 8.891], [3.171, 4.278, 3.837], [7.347, 10.567, 1.581], [0.638, 0.162, 7.639], [9.845, 1.351, 10.052], [6.276, 4.856, 3.529], [2.452, 9.772, 2.754]], "In": [[5.233, 2.188, 8.859], [10.236, 3.592, 3.726], [9.518, 6.237, 5.61], [3.617, 4.803, 9.891]], "O": [[8.475, 4.639, 4.487], [9.477, 0.469, 8.386], [0.179, 7.88, 9.744], [7.536, 0.166, 6.163], [5.052, 8.3, 5.272], [1.728, 3.46, 3.174], [9.09, 2.57, 6.42], [7.872, 8.489, 8.7], [6.12, 4.99, 5.395], [6.061, 1.309, 1.619], [8.426, 5.192, 7.265], [5.728, 3.886, 10.03], [5.04, 6.627, 10.5], [0.32, 4.579, 8.433], [3.216, 0.698, 2.007], [7.266, 4.322, 2.098], [0.74, 7.021, 6.572], [2.862, 6.218, 8.539], [8.736, 2.772, 9.281], [2.199, 9.702, 7.381], [3.818, 8.518, 2.358], [6.585, 2.744, 7.04], [5.723, 6.579, 3.02], [4.183, 0.923, 7.082], [2.076, 6.087, 1.14], [6.78, 0.809, 8.966], [8.937, 0.265, 0.748], [5.635, 6.166, 7.744], [2.99, 8.993, 10.262], [8.33, 5.7, 10.039], [2.881, 3.383, 0.478], [6.217, 9.372, 0.539], [1.169, 1.898, 7.082], [4.996, 9.133, 8.333], [3.178, 4.105, 5.714], [8.044, 7.786, 5.604], [10.441, 7.425, 3.914], [3.906, 0.889, 9.861], [5.065, 0.448, 4.485], [10.319, 4.97, 2.121], [0.876, 9.594, 1.766], [4.791, 3.624, 3.241], [1.036, 0.299, 9.638], [3.868, 3.558, 8.147], [2.879, 6.193, 4.087], [7.736, 9.74, 3.193], [0.352, 2.152, 0.794], [9.824, 1.576, 3.664], [8.242, 7.437, 1.442], [0.39, 4.525, 5.533], [10.234, 9.916, 6.175], [2.3, 9.466, 4.521]], "Zn": [[8.627, 5.473, 1.442], [10.388, 0.712, 2.086], [8.576, 9.152, 7.011], [8.893, 7.701, 10.146], [1.292, 4.044, 1.285], [8.898, 8.222, 3.115], [4.471, 10.296, 0.806], [0.989, 6.609, 8.531], [6.262, 7.418, 1.317], [6.49, 5.616, 9.401], [5.835, 1.28, 6.008], [3.702, 9.991, 5.737], [0.853, 8.6, 5.393], [4.34, 7.393, 8.602], [6.503, 9.577, 4.664], [4.727, 4.703, 6.803], [6.403, 6.974, 6.178], [0.998, 6.516, 2.632], [4.651, 1.647, 3.025], [6.325, 3.099, 1.06], [3.371, 7.382, 0.771], [1.999, 5.701, 5.917], [2.963, 2.442, 6.813], [9.192, 0.751, 5.211], [2.261, 1.58, 0.312]]}}, "structure_relaxed_by_dft": {"cubic_cell_side_angstrom": 10.532, "positions_angstrom": {"Ga": [[1.134, 9.199, 10.456], [4.24, 7.402, 3.802], [7.628, 3.97, 6.048], [8.033, 1.56, 7.753], [0.13, 3.379, 6.931], [6.508, 9.536, 9.185], [3.433, 10.121, 8.586], [9.092, 4.515, 8.86], [3.152, 4.252, 3.813], [7.324, 10.509, 1.576], [0.624, 0.151, 7.576], [9.796, 1.341, 9.995], [6.284, 4.836, 3.514], [2.443, 9.733, 2.749]], "In": [[5.203, 2.187, 8.829], [10.184, 3.574, 3.703], [9.483, 6.219, 5.569], [3.593, 4.806, 9.856]], "O": [[8.425, 4.633, 4.452], [9.419, 0.423, 8.336], [0.168, 7.853, 9.704], [7.482, 0.173, 6.161], [5.018, 8.254, 5.275], [1.717, 3.391, 3.169], [9.032, 2.557, 6.373], [7.83, 8.417, 8.652], [6.085, 4.98, 5.378], [6.018, 1.285, 1.611], [8.408, 5.181, 7.23], [5.712, 3.879, 9.978], [5.016, 6.595, 10.442], [0.349, 4.543, 8.415], [3.177, 0.715, 1.999], [7.267, 4.28, 2.082], [0.712, 6.991, 6.565], [2.845, 6.179, 8.438], [8.702, 2.748, 9.22], [2.177, 9.625, 7.339], [3.829, 8.501, 2.336], [6.525, 2.742, 7.014], [5.7, 6.552, 3.009], [4.151, 0.918, 7.064], [2.09, 6.054, 1.103], [6.748, 0.806, 8.951], [8.914, 0.226, 0.725], [5.624, 6.135, 7.716], [2.974, 8.959, 10.201], [8.313, 5.686, 10.009], [2.907, 3.368, 0.499], [6.192, 9.311, 0.538], [1.152, 1.874, 7.014], [4.972, 9.097, 8.259], [3.175, 4.088, 5.687], [8.003, 7.765, 5.542], [10.414, 7.391, 3.901], [3.896, 0.887, 9.83], [5.031, 0.435, 4.458], [10.297, 4.964, 2.12], [0.862, 9.54, 1.77], [4.786, 3.613, 3.212], [1.039, 0.323, 9.583], [3.82, 3.543, 8.132], [2.836, 6.169, 4.057], [7.72, 9.728, 3.21], [0.338, 2.168, 0.789], [9.719, 1.579, 3.616], [8.208, 7.425, 1.462], [0.39, 4.515, 5.496], [10.174, 9.866, 6.107], [2.321, 9.386, 4.508]], "Zn": [[8.607, 5.464, 1.446], [10.345, 0.711, 2.075], [8.547, 9.1, 6.983], [8.848, 7.69, 10.13], [1.291, 4.018, 1.275], [8.872, 8.204, 3.133], [4.477, 10.283, 0.824], [0.979, 6.586, 8.51], [6.232, 7.387, 1.316], [6.484, 5.599, 9.361], [5.784, 1.285, 5.973], [3.698, 9.92, 5.748], [0.863, 8.548, 5.372], [4.316, 7.363, 8.536], [6.476, 9.517, 4.664], [4.712, 4.666, 6.796], [6.379, 6.936, 6.148], [1.031, 6.479, 2.63], [4.607, 1.655, 3.016], [6.275, 3.085, 1.061], [3.375, 7.369, 0.764], [2.004, 5.68, 5.935], [2.941, 2.436, 6.772], [9.118, 0.728, 5.151], [2.25, 1.589, 0.304]]}}, "run_times": ["r²SCAN response to a field in our DFT code, 4 runs (95 to 104 atoms): 25 to 34 s each on one H100."]}